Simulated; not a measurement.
{"material": "amorphous Ti₇₉Pb₂₁ oxide", "nominal_atomic_percent": {"O": 64.16, "Pb": 7.53, "Ti": 28.32}, "how_its_cells_were_made": "The learned potential PET-MAD-S 1.6 cooled 6 melts of about 99 atoms (starting temperature 3000 to 3600 K) at 66 to 80 K/ps, with its pressure corrected to DFT's, to 45% of their starting temperature, and then to 300 K in a few ps. VASP, in r²SCAN+rVV10 without spin, then relaxed each glass's atoms and volume at 0 K. Springs kept the hot anions from pairing. So fast a quench leaves more disorder than a real glass has, and the composition may really crystallise or unmix.", "cell": "Number 4 of 6. One cell's values scatter about the glass's.", "atoms_in_the_cell": {"O": 64, "Pb": 8, "Ti": 28}, "structure": {"method": "A learned potential's quench, last relaxed in r²SCAN+rVV10 by our DFT code.", "cubic_cell_side_angstrom": 10.842, "positions_angstrom": {"O": [[10.19, 9.19, 9.75], [6.56, 3.86, 0.67], [2.86, 10.13, 7.15], [7.69, 4.57, 8.96], [3.3, 4.13, 0.22], [1.9, 1.18, 10.7], [1.53, 1.45, 5.61], [5.41, 10.13, 0.58], [4.47, 1.78, 0.24], [2.89, 5.53, 3.44], [6.1, 2.52, 9.02], [2.41, 4.33, 5.96], [6.77, 8.82, 7.22], [9.64, 3.31, 4.68], [3.42, 2.27, 8.4], [7.95, 7.76, 10.54], [0.85, 8.28, 7.72], [8.87, 7.2, 8.11], [9.52, 3.53, 10.55], [2.09, 3.02, 3.46], [5.35, 3.66, 6.85], [0.4, 5.08, 4.12], [0.83, 7.97, 1.96], [7.74, 8.75, 2.24], [10.47, 3.56, 7.3], [10.31, 1.68, 2.77], [1.37, 5.63, 1.37], [5.04, 0.74, 2.92], [8.7, 1.93, 8.94], [4.6, 3.82, 2.26], [0.93, 9.77, 5.38], [6.98, 2.35, 3.17], [8.61, 5.5, 5.96], [10.8, 5.87, 9.56], [7.52, 10.52, 9.55], [5.27, 0.11, 8.51], [3.99, 6.42, 1.25], [9.26, 8.29, 5.77], [0.14, 0.94, 8.52], [9.85, 4.53, 2.16], [0.9, 7.5, 4.28], [5.09, 5.37, 9.62], [1.0, 10.58, 1.94], [9.93, 9.71, 3.61], [6.23, 6.27, 7.2], [8.9, 10.54, 7.44], [7.06, 7.55, 4.85], [3.08, 9.07, 1.04], [1.13, 3.58, 9.68], [6.51, 6.29, 1.44], [2.27, 7.41, 10.0], [3.36, 7.1, 5.58], [5.04, 8.63, 2.9], [9.12, 6.93, 3.21], [6.47, 1.04, 6.44], [7.04, 1.56, 0.51], [4.09, 1.56, 5.53], [9.8, 6.49, 0.78], [2.73, 10.01, 3.68], [4.72, 9.93, 5.36], [0.55, 6.14, 6.39], [7.37, 10.34, 4.42], [1.01, 3.24, 1.37], [9.94, 0.75, 0.16]], "Pb": [[1.75, 9.78, 9.25], [8.39, 0.32, 2.05], [4.4, 8.34, 7.17], [10.02, 0.68, 5.54], [5.67, 8.08, 10.47], [1.89, 5.69, 8.44], [7.82, 4.38, 3.7], [5.11, 6.61, 3.74]], "Ti": [[2.4, 7.38, 0.9], [10.78, 4.73, 0.25], [10.48, 2.65, 8.85], [0.23, 8.11, 6.12], [6.07, 4.77, 8.17], [8.27, 8.7, 4.07], [5.77, 0.37, 4.74], [9.4, 10.84, 9.26], [8.11, 7.15, 1.46], [5.74, 2.34, 1.85], [0.54, 1.22, 1.15], [2.08, 5.98, 5.02], [0.04, 3.35, 3.16], [2.67, 4.27, 2.05], [2.69, 2.74, 5.19], [9.63, 7.42, 9.7], [4.15, 9.93, 2.26], [7.69, 3.09, 10.04], [5.75, 0.65, 10.26], [7.77, 7.18, 6.62], [7.07, 10.5, 7.68], [10.8, 6.43, 2.73], [5.08, 2.01, 7.52], [2.74, 10.71, 5.52], [5.09, 5.01, 0.59], [2.88, 2.55, 10.1], [10.18, 4.71, 5.9], [0.9, 9.35, 3.33]]}}, "density": {"method": "The volume that VASP's r²SCAN+rVV10 gave after the learned potential's quench.", "known_error": "It was 4% from the measured density (root mean square) in 45 oxide glasses and dense films.", "g_per_cm3": 5.24}, "thermal_conductivity": {"method": "Calculated by the harmonic theory of Allen and Feldman, in r²SCAN+rVV10 without spin, by our plane-wave PAW DFT code. That relaxed the cell's atoms again at its volume, to 0.003 eV/Å, and found its force constants by perturbation theory, at 500 eV and Γ. They were interpolated to 4×4×4 wavevectors, with the long-ranged forces of the Born charges. A mode's diffusivity sums its couplings to the others by the heat flux, and we gave that sum's delta function a Gaussian's standard deviation of 1.1 meV, which is four spacings of the lower half of the modes. The modes have Bose–Einstein statistics, and the structure is frozen at every temperature. Anharmonicity, the long free paths of sound waves, any electrons' heat and a film's interfaces are left out.", "known_error": "It usually reads low, and it failed its check on films. For about 55 bulk oxide glasses at room temperature, it gave a median 0.8 of the measured value, and 0.65 to 1.1 for eight in ten. About a quarter of those were measured as diffusivities, which we multiplied by our own heat capacities. For 19 oxide and nitride films the median was 0.8 too, but that range was 0.5 to 1.6, and it predicted the changes between one laboratory's films no better than assuming none. In–Zn and In–Ga–Zn oxides read 0.45 to 0.75, and no oxide of Hf or Zr could be checked. Other temperatures are nearly unchecked, and the cold values can be much lower still, as Si₃N₄'s was at 100 K.", "at_300_k_w_per_m_k": 0.879, "along_x_y_and_z_at_300_k_w_per_m_k": [0.859, 0.908, 0.869], "by_temperature_w_per_m_k": {"100 K": 0.391, "150 K": 0.578, "200 K": 0.713, "250 K": 0.809, "300 K": 0.879, "400 K": 0.966, "500 K": 1.02, "600 K": 1.05}}, "dielectric_response": {"method": "Perturbation theory in r²SCAN+rVV10 by our DFT code, on a shifted 2×2×2 mesh, with the ions' part from the harmonic modes at Γ. One soft mode can dominate that part in a cell.", "known_error": "These weren't themselves checked against measurements. In 356 oxide cells both constants were a median 2% above those of a method in VASP, whose static constant erred by about 25% against measured oxides. That one was 1.6 to 1.8 times too high for five of nine films with much La or Zr, and only 0.4 to 0.6 of the four highest measured constants, those of Nb₂O₅, SrTa₂O₆, LaLuO₃ and a bismuth borate.", "electronic_dielectric_constant": 5.45, "static_dielectric_constant": 31.4, "mean_born_charges_e": {"O": -2.65, "Pb": 3.48, "Ti": 5.07}}, "run_times": ["r²SCAN+rVV10 relaxation, perturbation theory with a field and Allen–Feldman sums in our DFT code (100 atoms): 558 s on 16 vCPUs (AMD EPYC)."]}